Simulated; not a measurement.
{"material": "amorphous B₂O₃ on monolayer WS₂", "family": "amorphous insulators on monolayer channels", "design": {"channel": "WS2", "host": "B", "guest": null, "share": 0.4, "nitrogen": 0}, "what": "one periodic stack of amorphous B₂O₃ and monolayer WS₂, with two interfaces", "formula": "W12B58H8O91S24", "method": "A stack is periodic, with one perfect trigonal prismatic sheet of 12 formula units between the two faces of a film of the insulator. The film was melted and quenched alone by the learned potential PET-MAD, with every mass set to 25 u, and four hydrogens on each face, which extra anions balance (two H₂O in an oxide). Restraints kept it within 21 Å, the anions apart, and each hydrogen on an anion near its face. That potential, with D3's dispersion, laid the sheet on the film and set the stack's height. Then r²SCAN+rVV10 relaxed its atoms for up to about eight steps at Γ, and r²SCAN at one other k-point lined up the sheet and the film's middle by the potentials at their atoms. The insulator's edges are medians over 6 cells of the glass alone, which PET-MAD quenched and r²SCAN relaxed. They are from PBE0 with 1/ε∞ of exact exchange, in one snapshot of PET-MAD's zero-point and 300 K vibrations. The sheet is cut from the 2H crystal, as r²SCAN+rVV10 relaxes that. Its edges are the free sheet's in HSE06, each moved as spin–orbit coupling moves r²SCAN's. The code is our DFT code, but for the crystal, the spin–orbit shifts and the glass's ε∞, which are VASP's. VASP is version 6.6.1, in our patched build r9 for the channel, and its unpatched build for the permittivity. Stacks and cells of the glass are tested by their structures, with limits of our own, and those that fail are left out of the means. A stack fails if its film flew apart in the melt, if its film is polarised, if it holds a molecule of N₂, or if it partly crystallised. A cell of the glass fails for either of the last two reasons, and also counts as partly crystallised if neighbouring cations' bond-order vectors q₆ overlap by over 0.5 on average. One with a bond between two anions is also run in r²SCAN on 2×2×2 k-points, and fails unless it has a gap of at least 0.5 eV there. Any that fail several tests are counted under only one. The method's own check against measurements was made without these tests. A film counts as polarised if its ions' formal charges, such as −2 for O, add up to a dipole of over 15 e Å, or if its potential varies by over 1 eV with depth. That potential is r²SCAN's at the atoms, less the bulk glass's, averaged over each of six layers 3 Å deep, and without the part that the two surfaces share in the median of this design's films. In 2 of the 6 cells of the glass that count, the relaxation stopped with a force of over 0.1 eV/Å left. The largest is 0.24 eV/Å. In 1 of the 6 cells of the glass that count, the conduction edge passes over a different number of empty levels in the snapshot than at rest, so its shift with the vibrations is partly a change of level.", "check_against_measurements": {"summary": "This method failed its check, against 20 barriers for holes by photoemission on MoS₂ and WS₂ of one or more layers. A change of insulator was 1.31 eV off (root mean square), where 0.5 was allowed and predicting no change gives 1.28. The values were 1.0 eV off, and the worst, one each of TiO₂ and ZnO, 2.5 eV. Three changes of channel on silica were 0.95 eV off, against 0.57. Six conduction edges by internal photoemission were from 0.4 eV too low to 1.4 eV too high. These figures are from before hydrogen was tethered to the anions in the melt. The channel's gap, which the barrier for electrons subtracts, is unchecked, as are the density, the permittivity and the bonds.", "properties": {}}, "caveats": ["A stack has a gap if r²SCAN gives it over 0.3 eV at its one k-point. The others are averaged in, and the mean is unsound if they are the majority.", "By our own rule, a cell is partly crystallised if its cations' strongest Bragg peak is over half a perfect crystal's. Glassy ones have 0.15 to 0.4 of it, and some lie between.", "The hybrid's gaps of these glasses can miss those of real films by about 2 eV either way. Silica's is 9.9 eV against a measured 8.9 (Afanas'ev and Stesmans, 2000).", "The quick quench leaves defects in some films, such as molecules of water, or silicon with under four anions."], "caution": "Some of these results are doubtful; see the notes after them.", "this_stack": {"electron_barrier_ev": 3.275, "hole_barrier_ev": 5.019, "r2scan_gap_at_one_k_point_ev": 2.498}, "mean_of_all_stacks": {"electron_barrier_ev": 3.292, "hole_barrier_ev": 5.002, "percent_with_a_gap": 100.0}, "stacks_in_the_mean": "9 of 16", "partly_crystallised": false, "strongest_bragg_peak_of_the_cations": 0.152, "closest_pair_across_without_hydrogen": {"atoms": "S–B", "angstrom": 3.04}, "hydrogens_on_no_anion": 0, "oxygens_with_two_or_more_hydrogens": 1, "quench_ps": 14.1, "structure_from_learned_potential": {"lattice_angstrom": [[10.97, 0.0, 0.0], [-5.485, 9.5, 0.0], [0.0, 0.0, 28.504]], "sites_fractional": [["W", 0.1675, 0.6715, 0.0555], ["S", 0.834, 0.3393, 0.0008], ["S", 0.8343, 0.3376, 0.1104], ["W", 0.3336, 0.005, 0.0549], ["S", 0.0002, 0.6695, 0.0011], ["S", 0.001, 0.6723, 0.1105], ["W", 0.1672, 0.1713, 0.0548], ["S", 0.8343, 0.8375, 0.0001], ["S", 0.8346, 0.8388, 0.1096], ["W", 0.3336, 0.5046, 0.0552], ["S", 0.0005, 0.1717, 0.9999], ["S", 0.0002, 0.1709, 0.1095], ["W", 0.5003, 0.8384, 0.0546], ["S", 0.1668, 0.5048, 0.0004], ["S", 0.1669, 0.5045, 0.11], ["W", 0.5009, 0.3389, 0.0554], ["S", 0.1668, 0.0041, 1.0], ["S", 0.1669, 0.005, 0.1097], ["W", 0.6675, 0.6712, 0.0552], ["S", 0.3345, 0.3384, 0.0003], ["S", 0.3331, 0.3378, 0.1099], ["W", 0.8345, 0.0046, 0.0546], ["S", 0.5006, 0.6712, 0.0003], ["S", 0.5008, 0.6726, 0.1097], ["W", 0.668, 0.1718, 0.0552], ["S", 0.3335, 0.8379, 0.0001], ["S", 0.3344, 0.8397, 0.1094], ["W", 0.8338, 0.5044, 0.0561], ["S", 0.5017, 0.1726, 0.001], ["S", 0.5008, 0.1715, 0.1099], ["W", 0.0009, 0.8378, 0.055], ["S", 0.6686, 0.5047, 0.0007], ["S", 0.6673, 0.5054, 0.1104], ["W", 0.0003, 0.3378, 0.0551], ["S", 0.6677, 0.0053, 0.9999], ["S", 0.6677, 0.0043, 0.109], ["O", 0.0272, 0.6063, 0.8599], ["B", 0.416, 0.1256, 0.6287], ["O", 0.0636, 0.8295, 0.4749], ["O", 0.1693, 0.6895, 0.4782], ["O", 0.4709, 0.0659, 0.506], ["O", 0.8337, 0.0685, 0.7969], ["B", 0.9533, 0.0999, 0.3872], ["O", 0.9252, 0.7521, 0.3697], ["O", 0.8157, 0.3767, 0.3045], ["O", 0.7832, 0.8681, 0.7514], ["O", 0.2225, 0.3175, 0.8254], ["B", 0.7786, 0.8722, 0.5237], ["O", 0.289, 0.8891, 0.797], ["O", 0.3391, 0.1235, 0.7845], ["O", 0.9605, 0.709, 0.2901], ["B", 0.8082, 0.1565, 0.8835], ["O", 0.864, 0.0678, 0.8784], ["B", 0.2819, 0.0001, 0.3521], ["O", 0.8271, 0.7258, 0.446], ["O", 0.414, 0.787, 0.2091], ["O", 0.6983, 0.0028, 0.5971], ["B", 0.4089, 0.1317, 0.4838], ["B", 0.4132, 0.221, 0.4002], ["B", 0.6525, 0.8619, 0.5956], ["O", 0.6951, 0.5707, 0.3838], ["O", 0.6116, 0.0229, 0.2165], ["O", 0.6698, 0.3176, 0.7289], ["O", 0.5062, 0.5962, 0.6861], ["O", 0.4015, 0.0377, 0.6639], ["B", 0.0633, 0.6736, 0.2893], ["B", 0.8058, 0.246, 0.5086], ["O", 0.982, 0.3372, 0.344], ["B", 0.8466, 0.0033, 0.8362], ["O", 0.8229, 0.8114, 0.3065], ["O", 0.819, 0.2098, 0.5529], ["B", 0.2358, 0.5958, 0.3806], ["O", 0.1796, 0.3873, 0.7519], ["B", 0.1266, 0.5884, 0.6129], ["O", 0.8023, 0.5911, 0.8599], ["O", 0.9982, 0.5322, 0.5924], ["B", 0.2435, 0.2226, 0.5014], ["O", 0.19, 0.765, 0.2685], ["O", 0.8684, 0.0291, 0.4247], ["O", 0.2423, 0.6227, 0.7345], ["B", 0.2745, 0.9049, 0.2731], ["B", 0.9078, 0.5748, 0.5768], ["O", 0.7613, 0.6674, 0.7863], ["O", 0.3071, 0.1209, 0.3732], ["B", 0.7984, 0.9993, 0.7545], ["B", 0.9397, 0.6557, 0.8741], ["B", 0.0688, 0.6064, 0.8149], ["B", 0.382, 0.0314, 0.7995], ["O", 0.4204, 0.8967, 0.566], ["O", 0.5022, 0.9597, 0.3472], ["O", 0.0712, 0.23, 0.3922], ["O", 0.8956, 0.5891, 0.529], ["O", 0.8285, 0.5077, 0.208], ["B", 0.2033, 0.0734, 0.7682], ["O", 0.5811, 0.2367, 0.288], ["B", 0.6308, 0.3979, 0.7538], ["B", 0.9287, 0.8046, 0.4781], ["B", 0.5329, 0.646, 0.6406], ["O", 0.1864, 0.8239, 0.5447], ["B", 0.7001, 0.2431, 0.3035], ["O", 0.0603, 0.6985, 0.7831], ["O", 0.5481, 0.4478, 0.7358], ["O", 0.3329, 0.3511, 0.5753], ["B", 0.1874, 0.2895, 0.7791], ["B", 0.4541, 0.0308, 0.5526], ["O", 0.7809, 0.0646, 0.7172], ["O", 0.3019, 0.7981, 0.6768], ["O", 0.2475, 0.6712, 0.5878], ["B", 0.0771, 0.6058, 0.4438], ["B", 0.0944, 0.3475, 0.3685], ["B", 0.0679, 0.1322, 0.564], ["O", 0.992, 0.7678, 0.9036], ["O", 0.3577, 0.7184, 0.3704], ["O", 0.3147, 0.345, 0.4762], ["O", 0.5365, 0.953, 0.7028], ["O", 0.8279, 0.1896, 0.4687], ["O", 0.2796, 0.8877, 0.3753], ["O", 0.8377, 0.0173, 0.2063], ["B", 0.9026, 0.7564, 0.3223], ["O", 0.5021, 0.5189, 0.5246], ["O", 0.8897, 0.2931, 0.896], ["O", 0.6775, 0.901, 0.3281], ["O", 0.8401, 0.8753, 0.8328], ["B", 0.8161, 0.6829, 0.4009], ["O", 0.2238, 0.4688, 0.3703], ["B", 0.7616, 0.5334, 0.6456], ["B", 0.8093, 0.9166, 0.327], ["O", 0.5686, 0.7812, 0.6315], ["B", 0.589, 0.5434, 0.7006], ["O", 0.3955, 0.9717, 0.2462], ["B", 0.5548, 0.1085, 0.8619], ["O", 0.8924, 0.8573, 0.5151], ["O", 0.1546, 0.1622, 0.7589], ["O", 0.2564, 0.9886, 0.3046], ["B", 0.5696, 0.4814, 0.405], ["B", 0.8695, 0.4896, 0.4955], ["O", 0.5241, 0.5566, 0.606], ["B", 0.4702, 0.9217, 0.2232], ["O", 0.469, 0.1283, 0.5848], ["B", 0.7985, 0.8043, 0.7904], ["O", 0.514, 0.0769, 0.8161], ["O", 0.1394, 0.5613, 0.659], ["O", 0.4572, 0.1869, 0.4407], ["O", 0.1564, 0.1303, 0.5978], ["B", 0.4164, 0.9287, 0.6805], ["O", 0.0543, 0.5536, 0.3057], ["O", 0.7764, 0.3531, 0.505], ["B", 0.2332, 0.6599, 0.6901], ["O", 0.1217, 0.5924, 0.4014], ["O", 0.1107, 0.1786, 0.5191], ["O", 0.6784, 0.4282, 0.7994], ["O", 0.8345, 0.6097, 0.6071], ["B", 0.2833, 0.7934, 0.5652], ["O", 0.4712, 0.1343, 0.8907], ["B", 0.9501, 0.4224, 0.3188], ["B", 0.154, 0.8386, 0.7807], ["O", 0.9257, 0.0311, 0.3454], ["B", 0.6328, 0.9965, 0.3304], ["B", 0.8183, 0.0996, 0.5748], ["O", 0.5347, 0.5228, 0.4453], ["O", 0.1135, 0.9302, 0.7636], ["B", 0.2907, 0.237, 0.6039], ["O", 0.6965, 0.1809, 0.671], ["O", 0.1091, 0.5124, 0.8023], ["B", 0.4471, 0.4582, 0.482], ["B", 0.7276, 0.0181, 0.2106], ["B", 0.7468, 0.5626, 0.8158], ["B", 0.4543, 0.4773, 0.5689], ["O", 0.7527, 0.9632, 0.4983], ["B", 0.6697, 0.066, 0.6974], ["O", 0.3755, 0.224, 0.6363], ["B", 0.8216, 0.0627, 0.4642], ["B", 0.3795, 0.8511, 0.3654], ["O", 0.934, 0.0853, 0.5788], ["O", 0.733, 0.3974, 0.6485], ["B", 0.6987, 0.3007, 0.6833], ["O", 0.7171, 0.5937, 0.6777], ["O", 0.2989, 0.1352, 0.5057], ["O", 0.6673, 0.1007, 0.8783], ["O", 0.7169, 0.1298, 0.3144], ["O", 0.4842, 0.3548, 0.3839], ["B", 0.1768, 0.5066, 0.7625], ["O", 0.6954, 0.8053, 0.5612], ["B", 0.1363, 0.781, 0.5003], ["O", 0.9356, 0.5253, 0.4527], ["H", 0.7843, 0.4503, 0.2353], ["H", 0.4702, 0.7646, 0.1886], ["H", 0.8436, 0.5987, 0.217], ["H", 0.5049, 0.1446, 0.2797], ["H", 0.2378, 0.2485, 0.8408], ["H", 0.989, 0.3261, 0.8941], ["H", 0.9239, 0.7975, 0.9088], ["H", 0.5007, 0.1499, 0.9232]]}, "structure_after_r2scan": {"lattice_angstrom": [[10.97, 0.0, 0.0], [-5.485, 9.5, 0.0], [0.0, 0.0, 28.504]], "sites_fractional": [["W", 0.2006, 0.6954, 0.0519], ["S", 0.8675, 0.363, 0.9968], ["S", 0.8671, 0.3613, 0.1071], ["W", 0.3669, 0.029, 0.0515], ["S", 0.0332, 0.6937, 0.9973], ["S", 0.0342, 0.6959, 0.1072], ["W", 0.2006, 0.1956, 0.0517], ["S", 0.8676, 0.8615, 0.9962], ["S", 0.868, 0.8625, 0.1064], ["W", 0.3669, 0.5288, 0.0518], ["S", 0.0344, 0.1961, 0.9964], ["S", 0.0334, 0.1948, 0.1066], ["W", 0.5339, 0.8627, 0.0514], ["S", 0.2004, 0.5289, 0.9967], ["S", 0.2001, 0.5284, 0.1069], ["W", 0.534, 0.3631, 0.052], ["S", 0.2005, 0.0291, 0.9964], ["S", 0.2005, 0.0288, 0.1067], ["W", 0.701, 0.6957, 0.0517], ["S", 0.3674, 0.3625, 0.9967], ["S", 0.3668, 0.3622, 0.1069], ["W", 0.8678, 0.0287, 0.0512], ["S", 0.5338, 0.6954, 0.9967], ["S", 0.5341, 0.6963, 0.1067], ["W", 0.7013, 0.196, 0.0515], ["S", 0.3666, 0.862, 0.9965], ["S", 0.3676, 0.8634, 0.1065], ["W", 0.867, 0.5284, 0.0524], ["S", 0.5343, 0.1966, 0.9971], ["S", 0.5341, 0.1955, 0.1067], ["W", 0.0342, 0.8619, 0.0516], ["S", 0.7012, 0.5289, 0.9969], ["S", 0.7005, 0.5294, 0.1072], ["W", 0.0337, 0.362, 0.0517], ["S", 0.7008, 0.0292, 0.9962], ["S", 0.702, 0.0294, 0.106], ["O", 0.0912, 0.646, 0.8571], ["B", 0.3606, 0.1342, 0.6412], ["O", 0.0372, 0.7982, 0.474], ["O", 0.1421, 0.6591, 0.4808], ["O", 0.4111, 0.0696, 0.5184], ["O", 0.7907, 0.062, 0.7866], ["B", 0.9409, 0.0774, 0.3965], ["O", 0.8995, 0.7118, 0.3791], ["O", 0.8113, 0.3437, 0.2976], ["O", 0.7881, 0.8744, 0.7443], ["O", 0.3, 0.3579, 0.8134], ["B", 0.7759, 0.8581, 0.5333], ["O", 0.3117, 0.9004, 0.7904], ["O", 0.3499, 0.1322, 0.7843], ["O", 0.9598, 0.691, 0.3003], ["B", 0.8228, 0.2029, 0.8736], ["O", 0.8472, 0.0914, 0.867], ["B", 0.2723, 0.985, 0.3499], ["O", 0.7959, 0.7008, 0.4533], ["O", 0.3773, 0.7337, 0.212], ["O", 0.6448, 0.969, 0.5992], ["B", 0.3422, 0.1234, 0.4936], ["B", 0.3669, 0.1969, 0.4042], ["B", 0.6335, 0.8403, 0.6029], ["O", 0.6632, 0.5419, 0.3919], ["O", 0.5852, 0.9634, 0.211], ["O", 0.7437, 0.3382, 0.7283], ["O", 0.545, 0.5928, 0.6945], ["O", 0.3535, 0.0419, 0.6738], ["B", 0.0573, 0.6502, 0.2947], ["B", 0.7378, 0.2066, 0.5037], ["O", 0.9634, 0.309, 0.348], ["B", 0.8264, 0.0179, 0.8269], ["O", 0.8176, 0.7888, 0.3152], ["O", 0.7162, 0.164, 0.5491], ["B", 0.2182, 0.5778, 0.3817], ["O", 0.1977, 0.3939, 0.7464], ["B", 0.1183, 0.5749, 0.6092], ["O", 0.8756, 0.6507, 0.8556], ["O", 0.0004, 0.5016, 0.5821], ["B", 0.1963, 0.2355, 0.5117], ["O", 0.1842, 0.7413, 0.2746], ["O", 0.8638, 0.0066, 0.4356], ["O", 0.2521, 0.6257, 0.7264], ["B", 0.267, 0.8821, 0.2727], ["B", 0.9077, 0.5481, 0.573], ["O", 0.7994, 0.6947, 0.7829], ["O", 0.2839, 0.1009, 0.371], ["B", 0.7711, 0.9896, 0.7453], ["B", 0.0115, 0.7053, 0.8706], ["B", 0.1093, 0.6254, 0.8113], ["B", 0.3981, 0.0426, 0.797], ["O", 0.3777, 0.9186, 0.5826], ["O", 0.4896, 0.9353, 0.343], ["O", 0.0537, 0.2115, 0.4003], ["O", 0.862, 0.5425, 0.528], ["O", 0.8787, 0.5294, 0.212], ["B", 0.214, 0.0796, 0.7678], ["O", 0.5833, 0.2063, 0.2726], ["B", 0.7115, 0.4222, 0.7544], ["B", 0.9072, 0.7821, 0.4822], ["B", 0.5417, 0.6273, 0.6486], ["O", 0.1601, 0.8064, 0.5443], ["B", 0.6952, 0.2107, 0.2935], ["O", 0.086, 0.7057, 0.7781], ["O", 0.6111, 0.4532, 0.7389], ["O", 0.306, 0.3661, 0.587], ["B", 0.2231, 0.3064, 0.7736], ["B", 0.402, 0.0462, 0.5658], ["O", 0.7362, 0.0341, 0.7061], ["O", 0.2517, 0.797, 0.676], ["O", 0.2426, 0.674, 0.5887], ["B", 0.055, 0.5826, 0.4442], ["B", 0.0757, 0.3254, 0.3741], ["B", 0.0199, 0.1646, 0.5746], ["O", 0.073, 0.8225, 0.8979], ["O", 0.3402, 0.697, 0.3688], ["O", 0.2784, 0.3587, 0.4882], ["O", 0.4919, 0.9384, 0.6964], ["O", 0.7788, 0.1477, 0.4689], ["O", 0.2736, 0.8759, 0.3742], ["O", 0.8073, 0.9481, 0.2088], ["B", 0.8924, 0.7289, 0.3316], ["O", 0.4903, 0.4949, 0.5332], ["O", 0.9301, 0.3363, 0.879], ["O", 0.6688, 0.8766, 0.3334], ["O", 0.8415, 0.9004, 0.8263], ["B", 0.7863, 0.6515, 0.4088], ["O", 0.204, 0.4476, 0.3756], ["B", 0.7927, 0.5406, 0.6453], ["B", 0.8004, 0.8921, 0.3348], ["O", 0.5497, 0.7519, 0.6374], ["B", 0.6397, 0.5514, 0.7054], ["O", 0.379, 0.9382, 0.2416], ["B", 0.5648, 0.1464, 0.8599], ["O", 0.886, 0.8415, 0.5207], ["O", 0.1644, 0.1681, 0.759], ["O", 0.2573, 0.9756, 0.302], ["B", 0.5347, 0.4582, 0.4125], ["B", 0.834, 0.4541, 0.4905], ["O", 0.5311, 0.5343, 0.6145], ["B", 0.4432, 0.8725, 0.2207], ["O", 0.4117, 0.1463, 0.596], ["B", 0.8137, 0.8248, 0.7851], ["O", 0.5291, 0.0921, 0.8153], ["O", 0.1181, 0.5553, 0.6564], ["O", 0.3788, 0.1569, 0.4484], ["O", 0.1032, 0.1654, 0.6107], ["B", 0.3692, 0.9265, 0.6807], ["O", 0.0442, 0.5259, 0.3088], ["O", 0.7234, 0.3202, 0.4924], ["B", 0.212, 0.66, 0.6864], ["O", 0.1077, 0.5825, 0.4018], ["O", 0.0671, 0.2043, 0.5296], ["O", 0.777, 0.4733, 0.7967], ["O", 0.8706, 0.6113, 0.607], ["B", 0.2606, 0.7966, 0.5707], ["O", 0.465, 0.1605, 0.8841], ["B", 0.9389, 0.3926, 0.3186], ["B", 0.174, 0.8474, 0.7762], ["O", 0.9125, 0.0063, 0.3553], ["B", 0.6216, 0.9692, 0.3284], ["B", 0.75, 0.0824, 0.5761], ["O", 0.502, 0.5036, 0.4524], ["O", 0.1262, 0.9364, 0.7628], ["B", 0.2429, 0.254, 0.6171], ["O", 0.6523, 0.167, 0.6676], ["O", 0.1444, 0.527, 0.7991], ["B", 0.4203, 0.4488, 0.4911], ["B", 0.6994, 0.9541, 0.2089], ["B", 0.8175, 0.6067, 0.8123], ["B", 0.4436, 0.4658, 0.5784], ["O", 0.74, 0.9429, 0.5082], ["B", 0.6269, 0.0471, 0.6907], ["O", 0.3116, 0.2239, 0.6515], ["B", 0.7984, 0.0339, 0.4711], ["B", 0.3671, 0.8318, 0.363], ["O", 0.8845, 0.1179, 0.5862], ["O", 0.7416, 0.3979, 0.6467], ["B", 0.7132, 0.3026, 0.6816], ["O", 0.7628, 0.6093, 0.6789], ["O", 0.2371, 0.1365, 0.5152], ["O", 0.6902, 0.1813, 0.8796], ["O", 0.7057, 0.0961, 0.3079], ["O", 0.4469, 0.3333, 0.3909], ["B", 0.1981, 0.5146, 0.7569], ["O", 0.7066, 0.7995, 0.5739], ["B", 0.1123, 0.7548, 0.5007], ["O", 0.9122, 0.4979, 0.4502], ["H", 0.8197, 0.4585, 0.2346], ["H", 0.4326, 0.7009, 0.1956], ["H", 0.8587, 0.6044, 0.2171], ["H", 0.5062, 0.1139, 0.2645], ["H", 0.3287, 0.2963, 0.8275], ["H", 0.0227, 0.3508, 0.8728], ["H", 0.01, 0.8582, 0.9037], ["H", 0.4929, 0.191, 0.9161]]}, "definitions": "The barrier for holes is the channel's valence edge less the insulator's, and that for electrons is the insulator's conduction edge less the channel's. By our own rule, the glass's valence edge passes over one filled level for every 20 anions, which in oxides usually puts it 0.2 to 0.7 eV under the highest, and with nitrogen can put it further. Its conduction edge passes over up to as many empty levels that are spread over fewer than ten atoms.", "notes_on_the_results": {"caveats": ["The barriers rest on the dipoles of the film's faces, which the potential and the assumed amount of hydrogen set, and the standard errors leave that out. The potential feels no long-range field, and nothing keeps a film unpolarised. So a stack's barriers are for the film's middle, between faces whose own can differ by up to 1 eV in the stacks that count. An insulator that is grown on a sheet may meet it quite differently, and its screening of the sheet's gap isn't included."]}, "run_times": ["r²SCAN and HSE06 on the channel in our DFT code, 2 runs (3 to 12 atoms): 22 to 28 s each on 16 vCPUs (AMD EPYC, Intel Xeon).", "melt, quench and vibrations of the glass with PET-MAD, 6 runs (130 atoms): 1,594 to 1,760 s each on 4 vCPUs (Intel Xeon).", "r²SCAN relaxation of the glass in our DFT code, 6 runs (130 atoms): 505 to 1,236 s each on 16 vCPUs (AMD EPYC, Intel Xeon).", "levels of the glass in our DFT code, once with HSE06 and twice with dielectric-dependent PBE0, 6 runs (130 atoms): 222 to 370 s each on 16 vCPUs (AMD EPYC, Intel Xeon).", "melt and quench of the film with PET-MAD, 16 runs (157 atoms): 2,784 to 7,481 s each on 4 vCPUs (AMD EPYC).", "relaxation of the sheet on the film with PET-MAD and D3, 16 runs (193 atoms): 373 to 783 s each on 4 vCPUs (AMD EPYC, Intel Xeon).", "r²SCAN+rVV10 relaxation of the stack in our DFT code, 16 runs (193 atoms): 59 to 143 s each on 16 vCPUs (AMD EPYC, Intel Xeon)."]}